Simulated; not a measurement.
{"formula": "AgPI3", "space_group": "P-1", "property": "Bader charges", "method": {"name": "r²SCAN+rVV10, with Bader's analysis of the density", "program": "our DFT code", "known_error": "In our tests on over 100 crystals, our DFT code's and VASP's mean charges of an element differed by 0.01 e in the median, and by about 0.3 e at most, in perchlorates, where our DFT code's match a calculation with all the electrons."}, "notes": ["Sites are numbered by element in the order of the structure's list, and are given only where an element's atoms differ by 0.05 e or more.", "A Bader charge is not an oxidation state: in a salt it's usually smaller, and in an alloy it also counts how the atoms share the space.", "Our own script averages the atoms' charges, and gives any maximum of the density on a bond between two like atoms of a non-metal or metalloid to those atoms.", "The values leave out spin–orbit coupling.", "The remaining notes are on the crystal's structure and ground state.", "r²SCAN+rVV10 puts Cu's and Ag's filled d levels too high, so such a compound's gap is typically 1 to 2 eV too narrow, and can close."], "caution": "The crystal's structure or ground state is in some doubt; see the notes after the results.", "values": {"mean_charges_e": {"Ag": 0.32, "P": 0.23, "I": -0.18}, "charges_of_unlike_sites_e": {"I1": -0.35, "I2": -0.1, "I3": -0.09}, "mean_basin_volumes_Å3": {"Ag": 23.1, "P": 21.0, "I": 46.2}}, "structure": {"cell": {"a": 4.538, "b": 9.109, "c": 10.08, "alpha": 68.35, "beta": 72.46, "gamma": 76.98}, "sites": [["Ag", "2i", 0.2163, 0.1033, 0.4895], ["P", "2i", 0.256, 0.5013, 0.0715], ["I", "2i", 0.3942, 0.8786, 0.3354], ["I", "2i", 0.1427, 0.7929, 0.9969], ["I", "2i", 0.4045, 0.4239, 0.3111]], "relaxed_in": "r²SCAN+rVV10", "starting_structure": "a calculated one from the Alexandria database"}, "ground_state": {"method": "r²SCAN+rVV10", "program": "our DFT code", "energy_above_hull_meV_per_atom": 50, "magnetic_order": "none"}, "notes_on_the_results": {"notes": ["The remaining notes are on the crystal's structure and ground state.", "The crystal's relaxation moved far from the starting structure."]}, "run_times": {"this_property": ["Our DFT code, r²SCAN+rVV10 single point with Bader charges (10 atoms, 112 k-points): 20 s on 16 vCPUs (Intel Xeon)."]}}